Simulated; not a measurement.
{"material": "amorphous Hf₀.₇Ta₀.₃O₂.₁₅ on Si", "family": "amorphous insulators on silicon, germanium and other cubic channels", "design": {"channel": "Si", "host": "Hf", "guest": "Ta", "share": 0.3, "nitrogen": 0}, "what": "one periodic stack of amorphous Hf₀.₇Ta₀.₃O₂.₁₅ and Si(001), with two interfaces", "formula": "Hf24Ta10O89Si88", "method": "A stack is periodic, with two abrupt interfaces on Si(001), and has no native oxide, interlayer, hydrogen or fixed charge. The insulator has just enough extra anions to take the electrons of the faces' cut bonds. The insulator was melted and quenched between the faces by the learned potential PET-MAD, with every mass set to 25 u, under restraints that keep the channel whole, its back bonds free of anions, the anions apart and the film unpolarised. Then r²SCAN relaxed it for up to about eight steps at one k-point, with the channel's inner planes held, and lined up the two sides by the potentials at their atoms. The insulator's edges are medians over 6 cells of the glass alone, which PET-MAD quenched and r²SCAN relaxed. They are from PBE0 with 1/ε∞ of exact exchange, in one snapshot of PET-MAD's zero-point and 300 K vibrations. The channel's edges are HSE06's at r²SCAN's lattice, with the valence edge raised as spin–orbit coupling raises r²SCAN's. The code is our DFT code, but for the channel's lattice and spin–orbit shift and the glass's ε∞, which are VASP's.", "check_against_measurements": {"summary": "This method failed its check, against internal photoemission from one group on 12 channels and photoemission from seven groups on silicon. Between channels, a change in the insulator's conduction edge over the channel's valence edge was 0.68 eV off (root mean square), where 0.5 was allowed and predicting no change gives 0.70. A change of insulator was 0.69 eV off for electrons, against 0.64, and 0.87 for holes, against 0.92. Without silica, both were about twice as far off as predicting no change. Against internal photoemission, the conduction edges of insulators other than silica lay 0.5 eV too low on silicon, on average, and 0.5 eV too high on germanium. Barriers for holes were 0.7 eV too high on average, and Al₂O₃'s and HfO₂'s on silicon 0.9 to 2.3 eV too high. Nine of the alloy channels weren't compared, SiGe among them. The channel's gap, which the barrier for electrons subtracts, is unchecked, as are the density, the permittivity and the bonds.", "properties": {}}, "caveats": ["The potential feels no long-range field, and it sets where the ions near the interface end up, and so the interface's dipole. Melting eight pairs again in r²SCAN moved their mean barriers by up to 0.7 eV, and the standard errors leave that out.", "A stack has a gap if r²SCAN gives it over 0.3 eV at its one k-point. The others are averaged in, and the mean is unsound if they are the majority.", "By our own rule, a cell is partly crystallised if its cations' strongest Bragg peak is over half a perfect crystal's. Glassy ones have 0.15 to 0.4 of it, and some lie between.", "The hybrid's gaps of these glasses can miss those of real films by about 2 eV either way. Silica's is 9.9 eV against a measured 8.9 (Afanas'ev and Stesmans, 2000)."], "against_photoemission": "This very pair wasn't compared. In the check's HfO₂ on Si, the insulator's conduction edge over the channel's valence edge is 0.65 eV below the median of 3 series of measurements (whose values span 0.1 eV), and the barrier for holes is 1.12 eV above the median of 6 series of measurements (whose values span 0.6 eV). In the check's Hf₀.₇Si₀.₃O₂ on Si, the insulator's conduction edge over the channel's valence edge is 0.37 eV below the median of 2 series of measurements (whose values span 0.5 eV), and the barrier for holes is 1.20 eV above the median of 2 series of measurements (whose values span 0.6 eV). In the check's Hf₀.₉Si₀.₁O₂ on Si, the insulator's conduction edge over the channel's valence edge is 0.25 eV below one group's measured value, and the barrier for holes is 0.63 eV above one group's measured value. This design may miss by another amount.", "this_stack": {"electron_barrier_ev": 0.925, "hole_barrier_ev": 3.715, "r2scan_gap_at_one_k_point_ev": 1.166}, "mean_of_all_stacks": {"electron_barrier_ev": 1.02, "hole_barrier_ev": 3.621, "percent_with_a_gap": 100.0}, "partly_crystallised": false, "strongest_bragg_peak_of_the_cations": 0.204, "mean_atom_of_the_channel_faces": {"bonds_to_insulator_anions": 2.0, "bonds_to_insulator_cations": 0.0, "bonds_along_the_face": 0.0, "share_with_under_four_bonds": 0.0}, "largest_force_left_ev_angstrom": 0.04, "quench_ps": 13.8, "structure_from_learned_potential": {"lattice_angstrom": [[10.88, 0.0, 0.0], [0.0, 10.88, 0.0], [0.0, 0.0, 30.514]], "sites_fractional": [["Si", 0.9771, 0.9809, 0.4455], ["Si", 0.2672, 0.2797, 0.4423], ["Si", 0.015, 0.512, 0.4435], ["Si", 0.2198, 0.7151, 0.4433], ["Si", 0.522, 0.0043, 0.4478], ["Si", 0.7345, 0.2114, 0.4538], ["Si", 0.4761, 0.4831, 0.4521], ["Si", 0.765, 0.7782, 0.4427], ["Si", 0.1263, 0.3802, 0.3972], ["Si", 0.3748, 0.1203, 0.4056], ["Si", 0.1215, 0.871, 0.4025], ["Si", 0.3755, 0.6196, 0.402], ["Si", 0.6293, 0.372, 0.4105], ["Si", 0.8744, 0.1259, 0.4017], ["Si", 0.6243, 0.8773, 0.3972], ["Si", 0.873, 0.6266, 0.4023], ["Si", 0.9993, 0.2498, 0.3567], ["Si", 0.2497, 0.9992, 0.3589], ["Si", 0.9971, 0.7493, 0.3565], ["Si", 0.2529, 0.5022, 0.3546], ["Si", 0.5026, 0.2495, 0.3605], ["Si", 0.7517, 0.003, 0.3552], ["Si", 0.4973, 0.7477, 0.3568], ["Si", 0.7468, 0.4964, 0.36], ["Si", 0.125, 0.125, 0.312], ["Si", 0.375, 0.375, 0.312], ["Si", 0.125, 0.625, 0.312], ["Si", 0.375, 0.875, 0.312], ["Si", 0.625, 0.125, 0.312], ["Si", 0.875, 0.375, 0.312], ["Si", 0.625, 0.625, 0.312], ["Si", 0.875, 0.875, 0.312], ["Si", 0.0, 0.0, 0.2674], ["Si", 0.25, 0.25, 0.2674], ["Si", 0.0, 0.5, 0.2674], ["Si", 0.25, 0.75, 0.2674], ["Si", 0.5, 0.0, 0.2674], ["Si", 0.75, 0.25, 0.2674], ["Si", 0.5, 0.5, 0.2674], ["Si", 0.75, 0.75, 0.2674], ["Si", 0.125, 0.375, 0.2228], ["Si", 0.375, 0.125, 0.2228], ["Si", 0.125, 0.875, 0.2228], ["Si", 0.375, 0.625, 0.2228], ["Si", 0.625, 0.375, 0.2228], ["Si", 0.875, 0.125, 0.2228], ["Si", 0.625, 0.875, 0.2228], ["Si", 0.875, 0.625, 0.2228], ["Si", 0.0, 0.25, 0.1783], ["Si", 0.25, 0.0, 0.1783], ["Si", 0.0, 0.75, 0.1783], ["Si", 0.25, 0.5, 0.1783], ["Si", 0.5, 0.25, 0.1783], ["Si", 0.75, 0.0, 0.1783], ["Si", 0.5, 0.75, 0.1783], ["Si", 0.75, 0.5, 0.1783], ["Si", 0.125, 0.125, 0.1337], ["Si", 0.375, 0.375, 0.1337], ["Si", 0.125, 0.625, 0.1337], ["Si", 0.375, 0.875, 0.1337], ["Si", 0.625, 0.125, 0.1337], ["Si", 0.875, 0.375, 0.1337], ["Si", 0.625, 0.625, 0.1337], ["Si", 0.875, 0.875, 0.1337], ["Si", 0.0013, 0.9958, 0.088], ["Si", 0.252, 0.2482, 0.0892], ["Si", 0.0055, 0.4951, 0.0893], ["Si", 0.2466, 0.7498, 0.0881], ["Si", 0.5069, 0.9943, 0.09], ["Si", 0.7445, 0.2546, 0.0902], ["Si", 0.5029, 0.4983, 0.0883], ["Si", 0.7527, 0.7478, 0.0878], ["Si", 0.135, 0.3743, 0.043], ["Si", 0.3796, 0.1194, 0.0481], ["Si", 0.1111, 0.8616, 0.0401], ["Si", 0.3806, 0.6266, 0.0456], ["Si", 0.619, 0.3702, 0.0416], ["Si", 0.873, 0.1296, 0.049], ["Si", 0.6305, 0.8726, 0.0423], ["Si", 0.8734, 0.6128, 0.0455], ["Si", 0.979, 0.2688, 0.0051], ["Si", 0.2725, 0.9713, 0.0083], ["Si", 0.0114, 0.6953, 0.994], ["Si", 0.2483, 0.5191, 0.9992], ["Si", 0.5113, 0.2219, 0.9983], ["Si", 0.7327, 0.0301, 0.0034], ["Si", 0.4804, 0.7697, 0.9994], ["Si", 0.7694, 0.4719, 0.9993], ["O", 0.7424, 0.4465, 0.7138], ["Ta", 0.372, 0.3045, 0.7275], ["O", 0.8003, 0.9988, 0.9564], ["Ta", 0.5825, 0.8528, 0.6955], ["O", 0.5188, 0.7236, 0.9508], ["O", 0.9879, 0.4025, 0.7913], ["O", 0.3292, 0.3493, 0.6665], ["O", 0.2848, 0.7752, 0.4863], ["O", 0.4766, 0.798, 0.5629], ["O", 0.6782, 0.1702, 0.6814], ["Hf", 0.1432, 0.1351, 0.5324], ["O", 0.3283, 0.6826, 0.864], ["O", 0.2273, 0.0423, 0.9644], ["O", 0.6642, 0.6944, 0.8609], ["O", 0.7666, 0.6648, 0.7777], ["O", 0.9302, 0.5691, 0.5532], ["O", 0.2956, 0.0348, 0.5302], ["O", 0.9467, 0.4311, 0.4801], ["O", 0.1917, 0.2436, 0.486], ["O", 0.1787, 0.8491, 0.6879], ["O", 0.8558, 0.1527, 0.7641], ["Hf", 0.2769, 0.9512, 0.7341], ["Ta", 0.7756, 0.0404, 0.8966], ["O", 0.5746, 0.5056, 0.7961], ["Hf", 0.4984, 0.7086, 0.8876], ["O", 0.3003, 0.7941, 0.7697], ["O", 0.4274, 0.9167, 0.701], ["Hf", 0.3926, 0.5436, 0.6654], ["Ta", 0.6047, 0.3958, 0.841], ["Hf", 0.1312, 0.3835, 0.8459], ["O", 0.3303, 0.0315, 0.7974], ["O", 0.8283, 0.1259, 0.607], ["Hf", 0.128, 0.6698, 0.6735], ["O", 0.9199, 0.6503, 0.8567], ["Hf", 0.1088, 0.4897, 0.749], ["O", 0.0225, 0.1957, 0.9612], ["Hf", 0.6433, 0.8499, 0.5384], ["O", 0.9465, 0.252, 0.6836], ["O", 0.4983, 0.9279, 0.4936], ["O", 0.6279, 0.9236, 0.6425], ["O", 0.4739, 0.8801, 0.8641], ["O", 0.8824, 0.3736, 0.9876], ["O", 0.6428, 0.9632, 0.74], ["Ta", 0.8053, 0.7485, 0.8325], ["O", 0.8368, 0.5971, 0.6414], ["O", 0.5216, 0.4966, 0.8857], ["O", 0.6245, 0.1096, 0.4593], ["O", 0.4764, 0.4469, 0.7202], ["Hf", 0.1507, 0.0399, 0.8274], ["O", 0.4815, 0.1807, 0.6163], ["O", 0.2593, 0.6264, 0.6339], ["O", 0.2063, 0.2835, 0.9034], ["O", 0.0191, 0.7674, 0.6281], ["O", 0.0142, 0.4301, 0.8918], ["Hf", 0.8713, 0.2754, 0.8172], ["Hf", 0.8594, 0.0586, 0.5448], ["O", 0.0814, 0.0737, 0.662], ["Hf", 0.1327, 0.9189, 0.6237], ["O", 0.9485, 0.6738, 0.9466], ["O", 0.2452, 0.5798, 0.7172], ["O", 0.8844, 0.8631, 0.7901], ["Hf", 0.3798, 0.3765, 0.9058], ["Hf", 0.8741, 0.6992, 0.5894], ["O", 0.6886, 0.2723, 0.7997], ["O", 0.0088, 0.6829, 0.7329], ["O", 0.034, 0.0276, 0.5808], ["Hf", 0.6467, 0.0962, 0.6213], ["O", 0.4943, 0.2092, 0.7541], ["Hf", 0.8744, 0.4388, 0.6679], ["O", 0.1415, 0.5756, 0.8075], ["Hf", 0.9986, 0.2014, 0.6196], ["Hf", 0.881, 0.3943, 0.5402], ["O", 0.724, 0.7375, 0.7055], ["Hf", 0.98, 0.0909, 0.7179], ["Ta", 0.3398, 0.8675, 0.5339], ["O", 0.8097, 0.8976, 0.8675], ["O", 0.8358, 0.8724, 0.5554], ["O", 0.5102, 0.6775, 0.6969], ["O", 0.9838, 0.2304, 0.55], ["O", 0.4914, 0.2637, 0.8577], ["O", 0.0129, 0.0357, 0.4948], ["O", 0.0707, 0.21, 0.8281], ["O", 0.6671, 0.0326, 0.5566], ["O", 0.3003, 0.0066, 0.6268], ["O", 0.3726, 0.3757, 0.4588], ["Hf", 0.8802, 0.5377, 0.9073], ["O", 0.7394, 0.5206, 0.9506], ["O", 0.3125, 0.4827, 0.9536], ["Ta", 0.2265, 0.724, 0.8182], ["O", 0.1273, 0.8535, 0.8332], ["O", 0.8488, 0.1771, 0.8721], ["O", 0.2331, 0.3506, 0.76], ["O", 0.6868, 0.6923, 0.5744], ["O", 0.28, 0.0715, 0.8779], ["O", 0.4934, 0.5103, 0.6132], ["O", 0.3004, 0.4292, 0.8499], ["Ta", 0.8726, 0.7855, 0.7361], ["O", 0.7976, 0.2128, 0.5027], ["O", 0.2157, 0.8323, 0.5729], ["O", 0.6898, 0.7475, 0.487], ["O", 0.3747, 0.8737, 0.9906], ["O", 0.1908, 0.2205, 0.5968], ["O", 0.5033, 0.5384, 0.5004], ["O", 0.1398, 0.6195, 0.9908], ["O", 0.3113, 0.1424, 0.7015], ["O", 0.049, 0.0323, 0.887], ["O", 0.8659, 0.8844, 0.4582], ["Hf", 0.5826, 0.5465, 0.5595], ["O", 0.6239, 0.1248, 0.9882], ["Ta", 0.1416, 0.1313, 0.9228], ["Ta", 0.321, 0.1712, 0.6368], ["Hf", 0.6679, 0.1489, 0.7438], ["O", 0.8981, 0.9317, 0.7043], ["O", 0.4515, 0.2625, 0.9527], ["O", 0.7045, 0.4205, 0.5518], ["O", 0.912, 0.3674, 0.6091], ["Hf", 0.6312, 0.5667, 0.7369], ["O", 0.7724, 0.4187, 0.859], ["Hf", 0.4436, 0.0538, 0.8524], ["O", 0.1133, 0.034, 0.7586], ["O", 0.6156, 0.0662, 0.8844], ["O", 0.0401, 0.4925, 0.6868], ["O", 0.1188, 0.6136, 0.4606]]}, "structure_after_r2scan": {"lattice_angstrom": [[10.88, 0.0, 0.0], [0.0, 10.88, 0.0], [0.0, 0.0, 30.514]], "sites_fractional": [["Si", 0.9786, 0.9837, 0.4435], ["Si", 0.2728, 0.2841, 0.44], ["Si", 0.0169, 0.5139, 0.4416], ["Si", 0.2199, 0.7153, 0.4416], ["Si", 0.527, 0.01, 0.4475], ["Si", 0.7371, 0.2178, 0.4522], ["Si", 0.4796, 0.4864, 0.4503], ["Si", 0.7685, 0.7796, 0.4424], ["Si", 0.1282, 0.3813, 0.3963], ["Si", 0.3774, 0.1216, 0.4055], ["Si", 0.1239, 0.8731, 0.402], ["Si", 0.3773, 0.6219, 0.4014], ["Si", 0.6317, 0.3756, 0.4097], ["Si", 0.8757, 0.1292, 0.4011], ["Si", 0.6254, 0.8777, 0.3981], ["Si", 0.8742, 0.6281, 0.4019], ["Si", 0.0009, 0.2511, 0.3559], ["Si", 0.2519, 0.0007, 0.3583], ["Si", 0.9982, 0.7508, 0.3561], ["Si", 0.2543, 0.5039, 0.354], ["Si", 0.5047, 0.2508, 0.3601], ["Si", 0.7525, 0.0035, 0.3553], ["Si", 0.4988, 0.7496, 0.3564], ["Si", 0.7485, 0.4983, 0.3591], ["Si", 0.125, 0.125, 0.312], ["Si", 0.375, 0.375, 0.312], ["Si", 0.125, 0.625, 0.312], ["Si", 0.375, 0.875, 0.312], ["Si", 0.625, 0.125, 0.312], ["Si", 0.875, 0.375, 0.312], ["Si", 0.625, 0.625, 0.312], ["Si", 0.875, 0.875, 0.312], ["Si", 0.0, 0.0, 0.2674], ["Si", 0.25, 0.25, 0.2674], ["Si", 0.0, 0.5, 0.2674], ["Si", 0.25, 0.75, 0.2674], ["Si", 0.5, 0.0, 0.2674], ["Si", 0.75, 0.25, 0.2674], ["Si", 0.5, 0.5, 0.2674], ["Si", 0.75, 0.75, 0.2674], ["Si", 0.125, 0.375, 0.2228], ["Si", 0.375, 0.125, 0.2228], ["Si", 0.125, 0.875, 0.2228], ["Si", 0.375, 0.625, 0.2228], ["Si", 0.625, 0.375, 0.2228], ["Si", 0.875, 0.125, 0.2228], ["Si", 0.625, 0.875, 0.2228], ["Si", 0.875, 0.625, 0.2228], ["Si", 0.0, 0.25, 0.1783], ["Si", 0.25, 0.0, 0.1783], ["Si", 0.0, 0.75, 0.1783], ["Si", 0.25, 0.5, 0.1783], ["Si", 0.5, 0.25, 0.1783], ["Si", 0.75, 0.0, 0.1783], ["Si", 0.5, 0.75, 0.1783], ["Si", 0.75, 0.5, 0.1783], ["Si", 0.125, 0.125, 0.1337], ["Si", 0.375, 0.375, 0.1337], ["Si", 0.125, 0.625, 0.1337], ["Si", 0.375, 0.875, 0.1337], ["Si", 0.625, 0.125, 0.1337], ["Si", 0.875, 0.375, 0.1337], ["Si", 0.625, 0.625, 0.1337], ["Si", 0.875, 0.875, 0.1337], ["Si", 0.0003, 0.9961, 0.0886], ["Si", 0.2502, 0.2505, 0.0886], ["Si", 0.0042, 0.4965, 0.0889], ["Si", 0.2451, 0.7509, 0.0884], ["Si", 0.5048, 0.997, 0.0895], ["Si", 0.7427, 0.2561, 0.0901], ["Si", 0.4995, 0.5006, 0.0881], ["Si", 0.7518, 0.7488, 0.0877], ["Si", 0.132, 0.376, 0.0416], ["Si", 0.3774, 0.1228, 0.0469], ["Si", 0.1096, 0.8631, 0.0405], ["Si", 0.3753, 0.6277, 0.0447], ["Si", 0.6159, 0.3738, 0.0412], ["Si", 0.8708, 0.1278, 0.0496], ["Si", 0.629, 0.8742, 0.0418], ["Si", 0.8731, 0.6152, 0.0447], ["Si", 0.9742, 0.2672, 0.0058], ["Si", 0.2711, 0.9713, 0.009], ["Si", 0.0076, 0.7039, 0.9938], ["Si", 0.24, 0.5253, 0.9978], ["Si", 0.5091, 0.2269, 0.9974], ["Si", 0.729, 0.0342, 0.0034], ["Si", 0.4774, 0.7718, 1.0], ["Si", 0.7692, 0.4728, 0.9997], ["O", 0.7368, 0.4747, 0.7047], ["Ta", 0.3854, 0.3149, 0.722], ["O", 0.7985, 0.0058, 0.9561], ["Ta", 0.5794, 0.8619, 0.6885], ["O", 0.5177, 0.7281, 0.9506], ["O", 0.0002, 0.4175, 0.798], ["O", 0.3313, 0.3646, 0.6615], ["O", 0.2826, 0.774, 0.4861], ["O", 0.4922, 0.7753, 0.5551], ["O", 0.6926, 0.1749, 0.6792], ["Hf", 0.1503, 0.1389, 0.529], ["O", 0.3497, 0.6924, 0.8594], ["O", 0.2221, 0.0371, 0.9642], ["O", 0.6918, 0.6889, 0.871], ["O", 0.7338, 0.7047, 0.7755], ["O", 0.9388, 0.5821, 0.5496], ["O", 0.2941, 0.0278, 0.5258], ["O", 0.9464, 0.436, 0.4787], ["O", 0.1961, 0.2491, 0.4837], ["O", 0.1896, 0.8598, 0.6849], ["O", 0.8659, 0.1753, 0.76], ["Hf", 0.2808, 0.9602, 0.7311], ["Ta", 0.771, 0.0577, 0.8976], ["O", 0.5769, 0.5086, 0.7898], ["Hf", 0.5135, 0.7206, 0.8876], ["O", 0.3171, 0.8095, 0.7665], ["O", 0.4444, 0.9529, 0.7041], ["Hf", 0.3703, 0.558, 0.6603], ["Ta", 0.6014, 0.4015, 0.8361], ["Hf", 0.1126, 0.392, 0.8576], ["O", 0.339, 0.0477, 0.7977], ["O", 0.8379, 0.1379, 0.605], ["Hf", 0.0919, 0.6733, 0.6713], ["O", 0.9257, 0.6788, 0.8498], ["Hf", 0.1345, 0.4938, 0.7547], ["O", 0.0155, 0.1932, 0.9612], ["Hf", 0.6573, 0.8569, 0.5388], ["O", 0.9595, 0.2692, 0.6803], ["O", 0.5064, 0.934, 0.4944], ["O", 0.6196, 0.936, 0.6353], ["O", 0.4929, 0.8924, 0.8638], ["O", 0.8723, 0.3659, 0.9891], ["O", 0.668, 0.9561, 0.7348], ["Ta", 0.8018, 0.7706, 0.8296], ["O", 0.914, 0.6128, 0.6427], ["O", 0.5202, 0.5009, 0.8813], ["O", 0.6294, 0.1141, 0.4595], ["O", 0.4749, 0.4679, 0.7132], ["Hf", 0.159, 0.0583, 0.8265], ["O", 0.4956, 0.2021, 0.6133], ["O", 0.2193, 0.6097, 0.6314], ["O", 0.1988, 0.2915, 0.908], ["O", 0.0276, 0.7988, 0.623], ["O", 0.9933, 0.4651, 0.8977], ["Hf", 0.8711, 0.2879, 0.8164], ["Hf", 0.8682, 0.0718, 0.5422], ["O", 0.0971, 0.0913, 0.6594], ["Hf", 0.1519, 0.9326, 0.6222], ["O", 0.9356, 0.7029, 0.9465], ["O", 0.2375, 0.5976, 0.7148], ["O", 0.8806, 0.8882, 0.7892], ["Hf", 0.3773, 0.3872, 0.9052], ["Hf", 0.8915, 0.7143, 0.5858], ["O", 0.6876, 0.2675, 0.7987], ["O", 0.9839, 0.7341, 0.7254], ["O", 0.0462, 0.0385, 0.5791], ["Hf", 0.6557, 0.1101, 0.618], ["O", 0.5113, 0.2206, 0.7458], ["Hf", 0.8857, 0.4453, 0.6681], ["O", 0.1434, 0.616, 0.8027], ["Hf", 0.0095, 0.214, 0.6156], ["Hf", 0.8817, 0.4079, 0.539], ["O", 0.7216, 0.746, 0.6965], ["Hf", 0.9946, 0.112, 0.7151], ["Ta", 0.3513, 0.8634, 0.5309], ["O", 0.7855, 0.9177, 0.8649], ["O", 0.8492, 0.8831, 0.5525], ["O", 0.4982, 0.6997, 0.6912], ["O", 0.9894, 0.2399, 0.5473], ["O", 0.4793, 0.2733, 0.8528], ["O", 0.0152, 0.0422, 0.4926], ["O", 0.0688, 0.2214, 0.8305], ["O", 0.6774, 0.042, 0.5547], ["O", 0.3212, 0.0222, 0.6236], ["O", 0.3772, 0.3785, 0.4583], ["Hf", 0.8592, 0.5805, 0.9052], ["O", 0.7396, 0.5264, 0.9511], ["O", 0.3118, 0.4911, 0.9528], ["Ta", 0.2435, 0.7465, 0.8165], ["O", 0.1437, 0.8743, 0.8321], ["O", 0.8503, 0.1889, 0.8707], ["O", 0.2555, 0.3539, 0.7588], ["O", 0.7046, 0.7063, 0.5796], ["O", 0.2834, 0.0862, 0.8786], ["O", 0.4819, 0.5395, 0.6095], ["O", 0.2769, 0.449, 0.8534], ["Ta", 0.8485, 0.8283, 0.7326], ["O", 0.7984, 0.2246, 0.5018], ["O", 0.2458, 0.8325, 0.5767], ["O", 0.7009, 0.7494, 0.4891], ["O", 0.3725, 0.8753, 0.9897], ["O", 0.2018, 0.2312, 0.5914], ["O", 0.5096, 0.5443, 0.4981], ["O", 0.13, 0.6208, 0.9846], ["O", 0.3191, 0.16, 0.6959], ["O", 0.0513, 0.0379, 0.8856], ["O", 0.8683, 0.8875, 0.4572], ["Hf", 0.5801, 0.5747, 0.5577], ["O", 0.6213, 0.1292, 0.987], ["Ta", 0.1388, 0.1316, 0.9242], ["Ta", 0.3321, 0.1882, 0.6317], ["Hf", 0.6811, 0.1468, 0.7411], ["O", 0.8955, 0.9687, 0.6997], ["O", 0.4516, 0.271, 0.9511], ["O", 0.7084, 0.4483, 0.553], ["O", 0.9224, 0.3818, 0.6074], ["Hf", 0.6225, 0.5862, 0.7309], ["O", 0.7678, 0.4282, 0.8527], ["Hf", 0.4463, 0.0696, 0.853], ["O", 0.1245, 0.0522, 0.7568], ["O", 0.612, 0.0944, 0.8881], ["O", 0.0292, 0.4994, 0.702], ["O", 0.1201, 0.6145, 0.4597]]}, "definitions": "The barrier for holes is the channel's valence edge less the insulator's, and that for electrons is the insulator's conduction edge less the channel's. By our own rule, the glass's valence edge passes over one filled level for every 20 anions, which in oxides usually puts it 0.2 to 0.7 eV under the highest, and with nitrogen can put it further. Its conduction edge passes over up to as many empty levels that are spread over fewer than ten atoms.", "run_times": ["r²SCAN and HSE06 on the channel's crystal in our DFT code (8 atoms): 26 s on 16 vCPUs (Intel Xeon).", "melt, quench and vibrations of the glass with PET-MAD, 6 runs (104 atoms): 1,465 to 3,469 s each on 4 vCPUs (AMD EPYC, Intel Xeon).", "r²SCAN relaxation of the glass in our DFT code, 6 runs (104 atoms): 164 to 480 s each on 16 vCPUs (AMD EPYC).", "levels of the glass in our DFT code, once with HSE06 and twice with dielectric-dependent PBE0, 6 runs (104 atoms): 425 to 805 s each on 16 vCPUs (AMD EPYC, Intel Xeon).", "melt and quench of the insulator on the channel with PET-MAD, 10 runs (211 atoms): 622 to 1,787 s each on 16 vCPUs (AMD EPYC, Intel Xeon).", "r²SCAN relaxation of the stack in our DFT code, 10 runs (211 atoms): 132 to 311 s each on 16 vCPUs (AMD EPYC, Intel Xeon)."]}